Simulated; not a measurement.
{"subject": "A step of wet etching: the Si–H bond of SiH₂(SiH₃)–H, attacked in water by HF, with 3 further water molecules", "context": "The cluster is a free molecule that stands for one site of silicon, with no lattice to hold it. The etchant is met in dilute HF. Clusters and etchants are crossed systematically, so this needn't be a workable etch, and one step's rate isn't a film's etch rate.", "cluster_smiles": "[SiH3][SiH2:1][H:2]", "etchant_smiles": "[FH:3]", "numbered_atoms": "1 is the centre, 2 leaves it, and 3 or an atom like it attacks. Protons on N, O, S and halogens are free to move, so the names are of the starting forms.", "total_charge": 0, "method": {"search": "A learned potential (OrbMol-v2), with a correction for the solvent that we fitted to DFT, searched at random for the complexes, intermediates and saddles, with protons passing directly or by way of the other molecules. It kept only paths on which the named etchant breaks the named bond, though a water may bind the centre too, and which leave the cluster's other bonds whole. So an attack by another of the molecules, on another bond or on a capping group may be faster. Most of that search ran on a quicker network that we taught to copy the potential, which then refined the lowest. All structures are closed shells, so no path by way of radicals, or of the solid's own electrons and holes, was searched.", "structures_and_vibrations": "B3LYP-D4 in PySCF, in a C-PCM continuum of water with SMD's radii (but at least 2 Å for metals), then converged the lowest candidates, followed each saddle downhill to both its ends by relaxations in short steps, and gave the vibrations, by differences of its forces. Its basis is def2-SVP on H to F, and def2-TZVP on heavier atoms without the main groups' f functions, with diffuse functions on N, chalcogens and halogens. Every structure, vibration and energy here is from DFT or beyond. ", "energies": "Final energies are single points by PySCF, in the def2-TZVPD basis with density fitting, in SMD's continuum of water at 25 °C, with SMD18's radii for Br and I and at least 2 Å for each metal. Elements past Kr have def2's scalar-relativistic core potentials, and there is no other relativity, no spin–orbit coupling and no counterpoise correction. The second continuum is C-PCM, with 1.2 times the van der Waals radii (1.32 Å for H, and at least 2.4 Å for metals) and no surface tensions. The values in a vacuum are on the same structures. There most ions with two or more negative charges don't bind their last electrons, which only the basis holds in. CCSD(T) is a composite estimate of its basis limit in a vacuum, with ωB97M-V's solvation energy added: Hartree–Fock in quadruple zeta, MP2's correlation extrapolated from triple and quadruple zeta (both by PySCF), and Psi4's DLPNO-CCSD(T) less its local MP2 in triple zeta, with its normal cut-offs, but for a tight one on pairs and looser ones on triples. The bases are jun-cc-pV(n+d)Z for H, B to F and Al to Cl, cc-pwCVnZ for the d block, and aug-cc-pwCVnZ less its highest diffuse shell for the heavier p block, with core potentials from Cu on. The d block's outer cores and the heavier p block's d shells are correlated, and other cores are frozen. On 14 small reactions of ours, the local approximation was 0.014 eV (0.6% of their mean size) from canonical CCSD(T) on average, and at most 0.04 eV (3%), and bound every complex a little too weakly.", "charges_and_bond_orders": "Charges, Wiberg's bond orders (both in intrinsic atomic orbitals) and frontier levels are ωB97M-V's in SMD. Atoms are numbered by their lines in that point's own structure, and angles are in degrees.", "free_energies": "A free energy adds to each method's energy the zero-point and thermal terms of a rigid rotor and harmonic oscillator, with Grimme's free-rotor entropy for soft modes, at 1 mol/L. Each state is the lowest arrangement that was found for it, with no symmetry number or entropy of conformers, so values are for one bond. Changes of conformer and of hydrogen bonds, the moves of protons away from an intermediate's centre or within the reactants' and products' complexes, and a metal's uptake of water are all taken to be fast.", "barriers_and_rates": "The barrier is the largest rise in free energy along the path, from the separate reactants, their complex, or any intermediate that is reached before that rise's top. B3LYP-D4, with estimated thermal terms, judges which minima off the path are so reached. But where such a minimum seemed deep enough to raise the barrier, and its way in lay within about 30 kJ/mol of that top, ωB97M-V at 25 °C settles it for all methods. Every method's barrier is along the path that is lowest by ωB97M-V, which needn't be its own lowest. Rates are Eyring's, with no tunnelling or recrossing. The continuum is that of pure water at 25 °C at every temperature, which is a rough stand-in for a hot or concentrated bath, and its own entropy is counted in the energy. Bringing molecules together costs a gas's entropy here, so a barrier from the separate reactants probably grows too fast with temperature, by roughly 15 kJ/mol in 100 K, and these rates give no reliable activation energy."}, "known_errors": "These calculations missed their check against measurements, in every method. On 31 measured rates of molecules in water, ωB97M-V's barriers are 13 kJ/mol (17%) off on average, which is over a hundredfold in rate. It orders 49 of 53 clearly different pairs of molecules' rates rightly, but its differences are about as far off as the measured ones are large. Against 19 etch rates of Si, Ge and their compounds, each taken as one site's barrier, it's 27 kJ/mol (30%) off, and orders only 16 of 21 clear pairs rightly, so it doesn't predict selectivities. Its 22 activation energies are 30 kJ/mol (51%) too low on average. No molecule tested an oxidation, fluoride's attack on Si, or any bond of Si or Ge but Si–O, and nothing tested HfO₂, ZrO₂, a low-k film or any III–V compound but AlN. For Si–Si and Si–H bonds, ωB97M-V's barriers are 4 kJ/mol (5%) off on average against five etch rates of silicon, in baths with no oxidant. In our own tests, three new searches in place of the one, with an earlier and less thorough way of following them up, moved 102 barriers by 4 kJ/mol (6%) on average, 13 of them by over 10, and by at most 26. Converging and vibrating the structures again in a triple-zeta basis on every atom moved 21 smaller cases' barriers by 1.2 kJ/mol (1.4%) on average, and by at most 4. The forces leave out the grid's response. Adding it, on a finer grid, moved 34 structures' free energies by 0.3 kJ/mol on average (0.4% of a typical barrier), and by at most 3.", "separate_reactants": {"about": "The zero of every level is the cluster alone at 1 mol/L, and the etchant together with its waters at 1 mol/L, each in the continuum.", "cluster": {"centre": "Si2", "centre's_charge": 0.39, "centre's_neighbours": [{"atoms": "Si2–H6", "group": "H, which leaves", "length_ang": 1.487, "bond_order": 0.96, "charge": -0.13}, {"atoms": "Si2–Si1", "group": "SiH₃", "length_ang": 2.348, "bond_order": 1.01, "charge": 0.39, "angle_from_the_leaving_atom": 110}, {"atoms": "Si2–H7", "group": "H", "length_ang": 1.487, "bond_order": 0.96, "charge": -0.13, "angle_from_the_leaving_atom": 109}, {"atoms": "Si2–H8", "group": "H", "length_ang": 1.487, "bond_order": 0.96, "charge": -0.13, "angle_from_the_leaving_atom": 109}], "highest_filled_eV": -10.248, "lowest_empty_eV": 1.155}, "etchant_with_its_waters": {"molecules": "HF + 3 H₂O", "highest_filled_eV": -11.694}}, "mechanism": "direct: no adduct of the new group was found to lie on the path", "lowest_path_found": [{"point": "the reactants' complex", "molecules": "Si₂H₆ + HF + 3 H₂O", "free_energy_at_25_C_kJ_per_mol": {"ωB97M-V": 28.1, "PBE0-D3(BJ)": 26.4, "r²SCAN-D4": 27.4, "LC-ωPBE-D3(BJ)": 26.5, "CCSD(T)": 29.9, "ωB97M-V in C-PCM": 33.9}, "energy_without_thermal_terms_by_ωB97M-V_kJ_per_mol": -14.0, "centre": "Si2", "centre's_charge": 0.39, "centre's_neighbours": [{"atoms": "Si2–H3", "group": "H, which leaves", "length_ang": 1.487, "bond_order": 0.97, "charge": -0.13}, {"atoms": "Si2–Si1", "group": "SiH₃", "length_ang": 2.348, "bond_order": 1.01, "charge": 0.38, "angle_from_the_leaving_atom": 110}, {"atoms": "Si2–H11", "group": "H", "length_ang": 1.487, "bond_order": 0.97, "charge": -0.13, "angle_from_the_leaving_atom": 109}, {"atoms": "Si2–H12", "group": "H", "length_ang": 1.487, "bond_order": 0.96, "charge": -0.13, "angle_from_the_leaving_atom": 108}]}, {"point": "saddle 1", "what": "Between the two ends of its descents, Si2–F4 forms, Si2–H3 breaks, H13 moves from O7 to O5, H14 moves from O5 to H3, H16 moves from O6 to O7 and H19 moves from F4 to O6.", "unstable_mode_per_cm": "802i", "that_mode_mostly_changes": ["H3–H14", "O5–H14"], "free_energy_at_25_C_kJ_per_mol": {"ωB97M-V": 89.5, "PBE0-D3(BJ)": 85.9, "r²SCAN-D4": 76.4, "LC-ωPBE-D3(BJ)": 90.6, "CCSD(T)": 102.4, "ωB97M-V in C-PCM": 96.3}, "energy_without_thermal_terms_by_ωB97M-V_kJ_per_mol": 45.2, "centre": "Si2", "centre's_charge": 0.69, "centre's_neighbours": [{"atoms": "Si2–H3", "group": "H, which leaves", "length_ang": 1.729, "bond_order": 0.46, "charge": -0.28}, {"atoms": "Si2–Si1", "group": "SiH₃", "length_ang": 2.348, "bond_order": 0.97, "charge": 0.34, "angle_from_the_leaving_atom": 84}, {"atoms": "Si2–F4", "group": "F", "length_ang": 1.764, "bond_order": 0.39, "charge": -0.66, "hydrogen_bonds_accepted": 1, "angle_from_the_leaving_atom": 177}, {"atoms": "Si2–H11", "group": "H", "length_ang": 1.484, "bond_order": 0.91, "charge": -0.18, "angle_from_the_leaving_atom": 86}, {"atoms": "Si2–H12", "group": "H", "length_ang": 1.485, "bond_order": 0.91, "charge": -0.16, "angle_from_the_leaving_atom": 87}], "other_changing_bonds": [{"atoms": "H3–H14", "length_ang": 1.108, "bond_order": 0.29}, {"atoms": "O5–H13", "length_ang": 1.036, "bond_order": 0.64}, {"atoms": "O5–H14", "length_ang": 1.142, "bond_order": 0.5}, {"atoms": "O7–H13", "length_ang": 1.526, "bond_order": 0.2}]}, {"point": "the products' complex", "molecules": "Si₂H₅F + H₂ + 3 H₂O", "free_energy_at_25_C_kJ_per_mol": {"ωB97M-V": -41.2, "PBE0-D3(BJ)": -25.1, "r²SCAN-D4": -33.5, "LC-ωPBE-D3(BJ)": -34.5, "CCSD(T)": -37.9, "ωB97M-V in C-PCM": -41.0}, "energy_without_thermal_terms_by_ωB97M-V_kJ_per_mol": -66.3, "centre": "Si2", "centre's_charge": 0.89, "centre's_neighbours": [{"atoms": "Si2–H3", "group": "H₂, which leaves", "length_ang": 3.825, "bond_order": 0, "charge": 0.01}, {"atoms": "Si2–Si1", "group": "SiH₃", "length_ang": 2.345, "bond_order": 0.98, "charge": 0.35}, {"atoms": "Si2–F4", "group": "F", "length_ang": 1.673, "bond_order": 0.53, "charge": -0.63, "hydrogen_bonds_accepted": 0}, {"atoms": "Si2–H11", "group": "H", "length_ang": 1.477, "bond_order": 0.92, "charge": -0.17}, {"atoms": "Si2–H12", "group": "H", "length_ang": 1.478, "bond_order": 0.92, "charge": -0.16}]}], "barrier": {"at_25_C_kJ_per_mol": {"ωB97M-V": 89.5, "PBE0-D3(BJ)": 85.9, "r²SCAN-D4": 76.4, "LC-ωPBE-D3(BJ)": 90.6, "CCSD(T)": 102.4, "ωB97M-V in C-PCM": 96.3}, "range_over_the_methods_kJ_per_mol": 26.0, "that_range_as_percent_of_ωB97M-V's_barrier": 29, "by_ωB97M-V_it_runs": "from the separate reactants to saddle 1", "its_parts_by_ωB97M-V_kJ_per_mol": {"energy_in_a_vacuum": 68.2, "the_continuum": -23.0, "zero_point_energy": -1.2, "thermal_enthalpy": -0.1, "minus_T_times_entropy": 45.6}, "the_same_rise_by_the_structures'_B3LYP-D4_kJ_per_mol": 104.5}, "rates": [{"celsius": 25, "barrier_by_ωB97M-V_kJ_per_mol": 89.5, "log10_of_the_rate_per_second_with_1_mol_per_L_of_etchant": {"ωB97M-V": -2.9, "PBE0-D3(BJ)": -2.2, "r²SCAN-D4": -0.6, "LC-ωPBE-D3(BJ)": -3.1, "CCSD(T)": -5.2, "ωB97M-V in C-PCM": -4.1}, "log10_of_the_dilute_rate_constant_from_the_separate_reactants_by_ωB97M-V_L_per_mol_s": -2.9}, {"celsius": 80, "barrier_by_ωB97M-V_kJ_per_mol": 98.4, "log10_of_the_rate_per_second_with_1_mol_per_L_of_etchant": {"ωB97M-V": -1.7, "PBE0-D3(BJ)": -1.1, "r²SCAN-D4": 0.3, "LC-ωPBE-D3(BJ)": -1.8, "CCSD(T)": -3.6, "ωB97M-V in C-PCM": -2.7}}], "net_reaction": {"about": "That bond's reaction with the neutral reagent, between separate molecules in the continuum with no explicit water, each at 1 mol/L but for water, which is pure. Against eight measured equilibria, ωB97M-V's net reactions are 28 kJ/mol (109%) too favourable for the four in which HF replaces a borate's OH, and 6 (47%) off on average for the rest. Against the NBS tables (Wagman et al., J. Phys. Chem. Ref. Data 11, Suppl. 2, 1982), ωB97M-V in SMD hydrates a lone HF 14 kJ/mol (43%) too weakly, and a water 4 kJ/mol (16%) too strongly, which by itself makes the side with HF too high.", "smiles": "F + [SiH3][SiH3] >> F[SiH2][SiH3] + [H][H]", "free_energy_at_25_C_kJ_per_mol": {"ωB97M-V": -80.7, "PBE0-D3(BJ)": -71.2, "r²SCAN-D4": -85.2, "LC-ωPBE-D3(BJ)": -75.5, "CCSD(T)": -79.2, "ωB97M-V in C-PCM": -85.2}, "energy_without_thermal_terms_by_ωB97M-V_kJ_per_mol": -77.2}, "other_saddles_or_held_points": {"about": "These are the structures' own B3LYP-D4 energies, with no thermal terms, above the reactants' complex. None is on the paths above.", "list": [{"between": ["the products' complex", "an adduct"], "is_a_saddle": true, "energy_kJ_per_mol": 68.1, "changing_bonds_ang": ["Si–H 1.77", "H–H 1.07", "O–H 1.17"]}, {"between": ["the reactants' complex", "an adduct"], "is_a_saddle": true, "energy_kJ_per_mol": 69.5, "changing_bonds_ang": ["Si–F 1.80", "F–H 2.54", "O–H 1.51", "O–H 1.04"]}]}, "starts_in_the_search": 9347, "series": ["Si–H, with H or SiH₃ on the centre, in which what changes is the number of SiH₃ groups on the centre", "Si(SiH₃)–H, with H or OH on the centre, in which what changes is the number of OH groups on the centre", "Si(SiH₃)–H, with H or F on the centre, in which what changes is the number of F groups on the centre", "SiH₂(SiH₃)–H with each etchant"], "structures_ang": {"the separate cluster": ["Si 0.959 0.636 -0.232", "Si -0.959 -0.636 0.233", "H 0.786 1.385 -1.506", "H 1.211 1.614 0.860", "H 2.148 -0.247 -0.360", "H -1.225 -1.594 -0.873", "H -0.777 -1.407 1.492", "H -2.143 0.249 0.387"], "the reactants' complex": ["Si 0.684 -0.488 -1.832", "Si 2.222 1.174 -1.213", "H 3.602 0.766 -1.588", "F -3.051 -0.369 0.407", "O -1.488 -2.037 1.200", "O 0.288 -0.293 2.170", "O -1.276 1.694 1.077", "H -0.707 -0.032 -1.588", "H 0.920 -1.732 -1.053", "H 0.831 -0.804 -3.278", "H 1.905 2.454 -1.899", "H 2.180 1.401 0.256", "H -2.408 -1.102 0.712", "H -1.117 -2.562 0.472", "H -0.732 -1.484 1.553", "H -0.151 0.501 1.776", "H 1.184 -0.302 1.800", "H -1.966 1.086 0.740", "H -0.920 2.130 0.288"], "saddle 1": ["Si 0.918 -1.187 1.397", "Si 1.585 0.569 -0.012", "H 0.864 1.562 1.205", "F 2.249 -0.458 -1.285", "O -1.341 1.871 0.887", "O -0.272 -1.424 -2.115", "O -2.149 0.165 -0.845", "H 1.252 -2.553 0.905", "H -0.551 -1.144 1.637", "H 1.577 -1.017 2.724", "H 0.663 1.234 -0.967", "H 2.861 1.261 0.296", "H -1.671 1.166 0.204", "H -0.221 1.728 1.054", "H -1.780 1.679 1.736", "H -1.453 -0.386 -1.286", "H -0.433 -1.434 -3.071", "H -2.763 -0.470 -0.446", "H 0.665 -1.161 -2.018"], "the products' complex": ["Si -1.480 0.633 1.097", "Si -0.977 1.237 -1.113", "H 1.550 2.111 1.622", "F -0.738 2.891 -1.023", "O -1.273 -1.184 -1.411", "O 0.750 -2.563 -0.259", "O 2.574 -0.611 0.400", "H -2.785 -0.080 1.147", "H -0.436 -0.269 1.647", "H -1.574 1.828 1.980", "H 0.325 0.791 -1.648", "H -2.092 1.168 -2.080", "H -0.572 -1.734 -0.969", "H 1.625 2.378 0.913", "H 3.166 -0.414 -0.344", "H -2.120 -1.573 -1.145", "H 0.493 -2.985 0.575", "H 2.159 0.242 0.610", "H 1.405 -1.867 -0.001"]}, "run_times": ["search by a learned potential (OrbMol-v2) plus a model of solvation, 2 runs (11 to 19 atoms): 238 to 1,081 s each on 16 vCPUs (AMD EPYC).", "convergence of saddles, with the descents to their ends, by B3LYP-D4 in C-PCM water, in PySCF, 3 runs (19 atoms): 432 to 839 s each on 4 vCPUs (AMD EPYC).", "relaxation of the lowest candidates by B3LYP-D4 in C-PCM water, in PySCF, 7 runs (2 to 19 atoms): 12 to 276 s each on 4 vCPUs (AMD EPYC).", "vibrations by B3LYP-D4 in C-PCM water, in PySCF, 3 runs (19 atoms): 197 to 237 s each on 16 vCPUs (AMD EPYC).", "search by a learned potential (OrbMol-v2) plus a model of solvation, 4 runs (2 to 8 atoms): 11 to 25 s each on 4 vCPUs (AMD EPYC).", "vibrations by B3LYP-D4 in C-PCM water, in PySCF, 5 runs (2 to 11 atoms): 4 to 113 s each on 4 vCPUs (AMD EPYC).", "def2-TZVPD single points in PySCF, in four functionals in SMD water, and in ωB97M-V also in C-PCM and a vacuum, 8 runs (2 to 19 atoms): 5 to 366 s each on 4 vCPUs (AMD EPYC, Intel Xeon)."]}